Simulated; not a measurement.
{"formula": "LiGaSe2", "space_group": "Pna2_1", "property": "the gap and the moments in a hybrid functional", "method": {"name": "a hybrid functional, starting from the crystal as relaxed in r²SCAN", "program": "dft", "settings": {"hybrid": "PBE0"}, "run_in": "PBE0", "as_run": ["The DFT code calculated the crystal as relaxed in r²SCAN, with no atom moved, in PBE0, which has 25% exact exchange at every range, with the rest of exchange and correlation from PBE."], "in_general": "Bands and any moments are made self-consistent in the hybrid from the ground state's magnetic order, with atoms held and without spin–orbit coupling. The less a crystal screens, the more exact exchange it needs. In our tests against 125 nonmagnetic solids' measured gaps, HSE06 was mostly nearer where PBE0 gave under 5 eV, which averaged 0.5 too wide. PBE0 was nearer above. Beyond 6.5 eV both fell short. The DFT code gives the levels and the moments, and our own scripts find the band edges among them."}, "notes": ["The DFT code calculated the crystal as relaxed in r²SCAN, with no atom moved, in PBE0, which has 25% exact exchange at every range, with the rest of exchange and correlation from PBE."], "values": {"band_gap_by_PBE0_in_eV": 3.86}, "structure": {"cell": {"a": 6.878, "b": 8.278, "c": 6.591}, "sites": [["Li", "4a", 0.0875, 0.1218, 0], ["Ga", "4a", 0.0729, 0.626, 0.0032], ["Se", "4a", 0.0662, 0.6184, 0.3704], ["Se", "4a", 0.0937, 0.1346, 0.3871]], "relaxed_in": "r²SCAN", "starting_structure": "a measured one from the Crystallography Open Database"}, "notes_on_the_results": {"notes": ["Band gap (PBE0): 3.86 eV, direct, at Γ. r²SCAN's own gap is 2.73 eV, and direct."]}, "run_times": {"this_calculation": ["PBE0 single point with band energies (16 atoms, 36 k-points, bands at 5 k-points): 2.4 min on 16 vCPUs (Intel Xeon)."]}}